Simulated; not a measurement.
{"formula": "Tl3ThF7", "space_group": "Cmcm", "property": "large polarons", "method": {"name": "r²SCAN, by Fröhlich's model and Feynman's solution of it, from the band masses, the Born charges and the vibrations at Γ", "program": "dft", "known_error": "In our tests on six simple semiconductors and halides, the electrons' coupling lay within 20% of the value that follows from measurements in five (listed by Devreese, arXiv:cond-mat/0004497) and was half of it in CuCl (whose measured phonon we took from memory), and holes, edges of d or f bands and compounds of Pb, Bi or Po weren't tested."}, "notes": ["Spin–orbit coupling is left out. Where an edge is made of the levels of Tl or Th, other than s levels, it can change that carrier's mass severalfold, and the other values change with the mass.", "Masses are in electron masses, at the polar phonons' energy from each band edge, and α is the Fröhlich coupling. The model leaves out short-range forces, which can trap a carrier whatever its α.", "Here k is in the reciprocal vectors of the cell that is given.", "The remaining notes are on the crystal's structure and ground state.", "Without spin–orbit coupling, the gap in r²SCAN of a halide of Tl or Pb is typically about 10% too narrow.", "With spin–orbit coupling a gap in r²SCAN is usually too narrow, so it needn't be nearer the real one than the gap without."], "caution": "The crystal's structure or ground state is in some doubt; see the notes after the results.", "structure": {"cell": {"a": 9.713, "b": 19.079, "c": 8.471}, "sites": [["Tl", "8f", 0, 0.1365, 0.0351], ["Tl", "8g", 0.1888, 0.9839, 0.25], ["Tl", "8g", 0.2309, 0.7577, 0.25], ["Th", "8f", 0, 0.3919, 0.5007], ["F", "4a", 0, 0, 0], ["F", "4c", 0, 0.323, 0.25], ["F", "4c", 0, 0.4514, 0.25], ["F", "4c", 0, 0.8608, 0.25], ["F", "8e", 0.3676, 0, 0], ["F", "8f", 0, 0.2766, 0.5664], ["F", "8g", 0.1281, 0.6054, 0.25], ["F", "16h", 0.2262, 0.3652, 0.0582]], "relaxed_in": "r²SCAN", "starting_structure": "a measured one from the Crystallography Open Database"}, "values": {"electron_frohlich_coupling": 4.17, "electron_polaron_binding_meV": 143, "electron_polaron_mass_m_e": 1.7, "hole_frohlich_coupling": 9.43, "hole_polaron_binding_meV": null, "hole_polaron_mass_m_e": null, "mean_longitudinal_polar_phonon_meV": 33}, "ground_state": {"method": "r²SCAN", "program": "dft", "energy_above_hull_meV_per_atom": 0, "magnetic_order": "none"}, "notes_on_the_results": {"notes": ["ε∞ is 3.42 and ε₀ is 23.7, and 1/ε∞ − 1/ε₀, as a mean over directions, is 0.250. The longitudinal polar modes that screen most lie between 14 and 49 meV. One mean stands for them only roughly.", "Electrons, at Γ: the conductivity mass is 0.51, and α uses ⟨√m⟩² = 0.60. Summed over the polar modes, α is 4.17, and with a mean phonon of 32 meV the length √(ħ/2mω) is 14.1 Å. The polaron is bound by 143 meV, and its mass is 1.7. With the band's anisotropy, the coupling adds to the polaron's mass, to first order, as α = 5.10 would in a round band. By direction and band, the masses run from about 0.23 to 1.6 or more, so one mass stands for them only roughly.", "Holes, at a point near k = (0.33, 0, 0): the conductivity mass is 1.1, and α uses ⟨√m⟩² = 3.0. Summed over the polar modes, α is 9.43, and with a mean phonon of 32 meV the length √(ħ/2mω) is 6.3 Å. The polaron is bound by 394 meV, and its mass is 450. With the band's anisotropy, the coupling adds to the polaron's mass, to first order, as α = 18.41 would in a round band. By direction and band, the masses run from about 0.35 to 34 or more, so one mass stands for them only roughly. The polaron's binding and mass count as no value, since so strongly coupled a carrier may well trap itself and hop, which a large polaron's model doesn't describe.", "Each band within 0.12 eV of an edge is calculated out to 0.4 Å⁻¹ from it, and interpolated smoothly between the calculated directions. The conductivity mass is from the carriers' mean squared speed in those bands, by Boltzmann's weights. Their kT is set to two fifths of the phonons' energy, so that a parabolic band's current would be carried at that energy.", "For the coupling and the range of masses, a band is taken as a parabola in each direction, which understates α and the polaron's mass where it flattens further out. Where it doesn't reach the phonons' energy, the parabola is fitted where it comes nearest to that, and is rough. In the coupling, a split-off band counts by its Boltzmann factor at 300 K, or is left out if it's over 0.04 eV away and flat in some direction. A polaron's mass is the conductivity mass times the factor that Feynman's whole solution gives for the ellipsoid that best fits its band.", "The remaining notes are on the crystal's structure and ground state.", "The crystal's relaxation began in space group P2_1/m with 44 atoms in the primitive cell, and ended within 0.03 Å of the higher symmetry of space group Cmcm.", "Learned potentials relaxed some other structures of this formula and put them higher, and DFT didn't calculate them, so one may still be lower.", "The ground state's band edges weren't searched for again with spin–orbit coupling, so its gap with that may be too wide."]}, "run_times": {"this_property": ["r²SCAN DFPT Γ-point phonons, permittivity and Born charges with their ground state (44 atoms, 16 k-points, further k-points of its own for the field's response): 4.1 min on 16 vCPUs (AMD EPYC).", "r²SCAN single point with band energies, 3 runs (44 atoms, 16 k-points): from 6 s (bands at 1 k-point) to 73 s (bands at 105 k-points) on 16 vCPUs, summing to 2.4 min.", "r²SCAN single point with band energies (44 atoms, 16 k-points, bands at 197 k-points): 3.0 min on 16 vCPUs (Intel Xeon).", "Together these used 2.5 vCPU-hours."]}}